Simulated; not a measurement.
{"subject": "Diffusion of Se along the coincidence interface of Cu(111) with bcc Ta(110)", "series": ["Solutes and the host's own atoms diffusing along the coincidence interface of Cu(111) with bcc Ta(110), in which the moving element changes", "Diffusion of Se along interfaces of Cu (fcc), in which the liner or cap changes"], "method": "Plane-wave PAW r²SCAN, at a cutoff of 450 eV, with no spin–orbit coupling, zero-point energy, tunnelling or entropy. The periodic cell has 138 sites and one defect, 8.8 Å from its images. Its size is fixed, as are the atoms at its second interface, 14.7 Å away through the Cu and 9.3 Å on the other side. The perfect crystal's cell has 108 sites, and meshes that are about as dense. A learned potential proposed the defect's forms and the hops between them, some of several atoms at once, from 4.5 Å into the Cu, where heights are negative, to 1.0 Å beyond the interface. The guest wasn't tried on the sites of the Ta or inside that, where it may lie lower. An optimiser of ours then relaxed on r²SCAN's forces the forms that might be lowest, and the forms and saddles of the lowest routes, aiming at 0.03 eV/Å, on 5 k-points and with a Gaussian smearing of 0.25 eV. Those runs had no spin. It passed by those of the host's hops that the potential, corrected by the case's DFT results, put about 0.3 eV or more under their route's top. Hops in which atoms pass from site to site in a ring round the cell were left out. Each relaxed hop was traced from end to end, in steps that move no atom by more than about 1 Å, so a short one may have no points but its ends and its top. No frequencies were calculated. Each energy is a single point on 31 k-points, with a search for lower electronic states, extrapolated from a smearing of 0.15 eV. There the program solves a few k-points and interpolates to the rest, and the search's trials take a coarser mesh. The other methods are such single points on r²SCAN's deciding structures, on 31 k-points, scaled to their own volume of Cu: PBEsol (360 eV, lengths × 0.9964) and RPBE (360 eV, lengths × 1.0269). Lengths, charges and moments are r²SCAN's. A route is a chain of hops that carries Se on without end, at least partly along the named direction, and its migration barrier is its highest point over that defect's lowest form. A guest and its vacancy or extra atom travel together, within about half the cell's width, so routes on which they part are left out. Each activation energy counts from the lowest state in its own cell, so where the interface binds the mover it can have a higher one than the crystal and still carry more. An activation energy adds the cost of forming that defect from the lowest state of Se in the same cell, with the host's atoms taken from or given to the perfect crystal.", "known_errors": "In random cases without a gap, a second search, twice as hard and on another potential, changed the easiest direction's value by 0.03 eV on average (2% of the mean value), and by over 0.1 eV in 4 of 32, and the other direction's by 0.02 eV on average (1% of the mean value), and by over 0.1 eV in 3 of 32. In tests, mostly of metals' grain boundaries, a new search in a cell of about twice the area changed the easiest direction's value by 0.15 eV on average (8% of the mean value), and by over 0.1 eV in 7 of 12, and the other direction's by 0.13 eV on average (6% of the mean value), and by over 0.1 eV in 3 of 11. One ordered boundary or interface at 0 K isn't a real one, which is more disordered and has many routes.", "lab_check": "This sort missed its lab check, of activation energies along wires' interfaces. Differences between liners or caps were off by 0.39 eV, or 128% of their measured size. Real liners and caps are often amorphous, and ours are crystals.", "clean_interface": {"method": "r²SCAN", "surface_cells_of_wire_and_partner": [14, 10], "angle_between_their_shortest_lattice_vectors_deg": 10.2, "wire_strain_percent": 0, "partner_principal_strains_percent": [3.1, -2.7], "wire_thickness_A": 14.7, "partner_thickness_A": 9.2, "wire_atoms_in_a_full_layer": 14, "wire_atoms_added_at_the_interface": 0, "wires_outer_layers": [{"atoms": 14, "spacing_from_the_partners_first_layer_A": 2.31}], "pairs_across_the_interface": {"Cu-Ta": {"shortest_A": 2.53, "within_3.62_A": {"pairs_per_nm2": 58.1, "mean_A": 2.99}}}, "work_of_separation_J_m2": 3.49, "work_of_parting_one_layer_within_the_wire_J_m2": 3.08, "found_by": "learned potentials' searches over translations and the number of the wire's atoms, with the lowest forms relaxed in r²SCAN. The orientation and termination were chosen, and the interface was kept sharp."}, "doubts": ["Some of these results are doubtful; see the notes after them."], "in_the_perfect_crystal": [{"defect": "Se on a site", "searched": {"PET-MAD": {"starts": 5, "forms": 1}, "r²SCAN": {"forms": 1}}, "forms": [{"form": "A", "Se": {"neighbours_A": {"Cu": [2.59, 2.59, 2.59, 2.59, 2.59, 2.59, 2.59, 2.59, 2.59, 2.6, 2.6, 2.6]}, "next_atom_beyond_those_A": 3.6, "Voronoi_volume_A3": 12.3, "from_the_nearest_Cu_site_A": 0.0, "Bader_charge_e": -0.54}, "over_the_lowest_form_eV": {"r²SCAN": 0.0}}], "lowest_form_over_the_lowest_state_of_Se_here_eV": {"r²SCAN": 0.0, "PBEsol": 0.0, "RPBE": 0.0}}, {"defect": "Se in place of Cu, with one Cu vacancy", "searched": {"PET-MAD": {"starts": 20, "forms": 5, "paths": 9}, "r²SCAN": {"forms": 1, "paths": 2, "further_tops_looked_at": 1}}, "forms": [{"form": "A", "Se": {"neighbours_A": {"Cu": [2.5, 2.5, 2.51, 2.51, 2.58, 2.6, 2.68, 2.68, 2.69, 2.69, 2.73]}, "next_atom_beyond_those_A": 3.45, "Voronoi_volume_A3": 13.5, "from_the_nearest_Cu_site_A": 0.19, "Bader_charge_e": -0.53}, "emptiest_Cu_site_before_it_was_emptied": {"neighbours_A": {"Cu": [2.53, 2.53, 2.53, 2.53, 2.53, 2.53, 2.53, 2.53, 2.53, 2.53, 2.53, 2.53]}, "next_atom_beyond_those_A": 3.58, "Voronoi_volume_A3": 11.4}, "nearest_atom_to_that_site_now_A": 2.33, "Se_to_that_A": 2.33, "over_the_lowest_form_eV": {"r²SCAN": 0.0}}], "lowest_form_over_the_lowest_state_of_Se_here_eV": {"r²SCAN": 0.7, "PBEsol": 0.83, "RPBE": 0.62}, "main_hops": [{"hop": 1, "between_forms": ["A", "A"], "atoms_that_move_A": [["Se", 2.14]], "Se_at_the_top": {"neighbours_A": {"Cu": [2.36, 2.36, 2.36, 2.36, 2.79, 2.79, 2.8, 2.81]}, "next_atom_beyond_those_A": 3.35, "Voronoi_volume_A3": 15.1, "Bader_charge_e": -0.49}, "top_over_its_two_ends_eV": {"r²SCAN": [0.35, 0.35]}, "top_over_the_lowest_form_eV": {"r²SCAN": 0.35}}, {"hop": 2, "between_forms": ["A", "A"], "atoms_that_move_A": [["Cu", 2.59]], "Cu_at_the_top": {"neighbours_A": {"Cu": [2.29, 2.36, 2.37, 2.65, 2.65, 2.87, 2.88], "Se": [2.34]}, "next_atom_beyond_those_A": 3.24, "Voronoi_volume_A3": 14.6, "Bader_charge_e": 0.15}, "top_over_its_two_ends_eV": {"r²SCAN": [0.88, 0.88]}, "top_over_the_lowest_form_eV": {"r²SCAN": 0.88}}], "lowest_route_in_any_direction": {"hops_in_a_repeat": 4, "repeat_A": 2.53, "highest_hop": 2, "migration_barrier_eV": {"r²SCAN": 0.88, "PBEsol": 0.9, "RPBE": 0.76}}}, {"defect": "Se as an interstitial, or on a site beside an interstitial Cu atom", "not_calculated": "The learned potential put this defect's forms, and any routes that it found, over 1 eV above another's."}], "at_the_interface": [{"defect": "Se on a site", "searched": {"PET-MAD": {"starts": 44, "forms": 28}, "r²SCAN": {"forms": 7}}, "forms": [{"form": "A", "Se": {"height_A": -0.7, "neighbours_A": {"Cu": [2.4, 2.4, 2.69, 2.76, 2.88, 2.91, 2.99], "Ta": [2.52, 2.73, 2.93, 2.97]}, "next_atom_beyond_those_A": 3.08, "Voronoi_volume_A3": 14.4, "from_the_nearest_Cu_site_A": 0.39, "Bader_charge_e": -0.83}, "over_the_lowest_form_eV": {"r²SCAN": 0.0}}, {"form": "B", "Se": {"height_A": -0.69, "neighbours_A": {"Cu": [2.42, 2.42, 2.74, 2.75, 2.81, 2.82], "Ta": [2.52, 2.7, 2.91, 2.98]}, "next_atom_beyond_those_A": 3.08, "Voronoi_volume_A3": 14.4, "from_the_nearest_Cu_site_A": 0.38, "Bader_charge_e": -0.84}, "over_the_lowest_form_eV": {"r²SCAN": 0.0}}, {"form": "C", "Se": {"height_A": -0.71, "neighbours_A": {"Cu": [2.39, 2.47, 2.57, 2.76, 2.8, 2.97, 2.98], "Ta": [2.55, 2.73, 2.78]}, "next_atom_beyond_those_A": 3.09, "Voronoi_volume_A3": 14.2, "from_the_nearest_Cu_site_A": 0.46, "Bader_charge_e": -0.83}, "over_the_lowest_form_eV": {"r²SCAN": 0.04}}]}, {"defect": "Se in place of Cu, with one Cu vacancy", "searched": {"PET-MAD": {"starts": 292, "forms": 225, "paths": 372}, "r²SCAN": {"forms": 39, "paths": 29, "further_tops_looked_at": 21}}, "forms": [{"form": "A", "Se": {"height_A": -0.74, "neighbours_A": {"Cu": [2.43, 2.5, 2.56], "Ta": [2.56, 2.6]}, "next_atom_beyond_those_A": 2.87, "Voronoi_volume_A3": 16.3, "from_the_nearest_Cu_site_A": 0.74, "Bader_charge_e": -0.86}, "emptiest_Cu_site_before_it_was_emptied": {"height_A": -1.41, "neighbours_A": {"Cu": [2.42, 2.44, 2.44, 2.45, 2.47, 2.48, 2.49, 2.5, 2.63], "Ta": [2.54]}, "next_atom_beyond_those_A": 3.35, "Voronoi_volume_A3": 11.9}, "nearest_atom_to_that_site_now_A": 1.92, "Se_to_that_A": 1.92, "over_the_lowest_form_eV": {"r²SCAN": 0.0}}, {"form": "B", "Se": {"height_A": -0.76, "neighbours_A": {"Cu": [2.46, 2.47, 2.67, 2.97], "Ta": [2.58, 2.59, 2.9]}, "next_atom_beyond_those_A": 3.09, "Voronoi_volume_A3": 16.4, "from_the_nearest_Cu_site_A": 0.75, "Bader_charge_e": -0.85}, "emptiest_Cu_site_before_it_was_emptied": {"height_A": -1.41, "neighbours_A": {"Cu": [2.41, 2.42, 2.43, 2.45, 2.46, 2.49, 2.5, 2.53, 2.62], "Ta": [2.53]}, "next_atom_beyond_those_A": 3.44, "Voronoi_volume_A3": 11.8}, "nearest_atom_to_that_site_now_A": 1.85, "Se_to_that_A": 1.85, "over_the_lowest_form_eV": {"r²SCAN": 0.04}}, {"form": "C", "Se": {"height_A": -0.79, "neighbours_A": {"Cu": [2.4, 2.46, 2.63, 3.02], "Ta": [2.58, 2.62, 2.77]}, "next_atom_beyond_those_A": 3.04, "Voronoi_volume_A3": 16.2, "from_the_nearest_Cu_site_A": 1.06, "Bader_charge_e": -0.85}, "emptiest_Cu_site_before_it_was_emptied": {"height_A": -1.41, "neighbours_A": {"Cu": [2.42, 2.44, 2.44, 2.45, 2.47, 2.48, 2.49, 2.5, 2.63], "Ta": [2.54]}, "next_atom_beyond_those_A": 3.35, "Voronoi_volume_A3": 11.9}, "nearest_atom_to_that_site_now_A": 1.6, "Se_to_that_A": 1.6, "over_the_lowest_form_eV": {"r²SCAN": 0.09}}, {"form": "D", "Se": {"height_A": -0.71, "neighbours_A": {"Cu": [2.33, 2.59, 2.67, 2.95], "Ta": [2.53, 2.72, 2.73]}, "next_atom_beyond_those_A": 3.11, "Voronoi_volume_A3": 16.4, "from_the_nearest_Cu_site_A": 1.23, "Bader_charge_e": -0.86}, "emptiest_Cu_site_before_it_was_emptied": {"height_A": -1.2, "neighbours_A": {"Cu": [2.41, 2.41, 2.43, 2.5, 2.54, 2.56, 2.59, 2.6, 2.69], "Ta": [2.7, 2.79]}, "next_atom_beyond_those_A": 3.46, "Voronoi_volume_A3": 12.5}, "nearest_atom_to_that_site_now_A": 1.41, "Se_to_that_A": 1.41, "over_the_lowest_form_eV": {"r²SCAN": 0.46}}, {"form": "E", "Se": {"height_A": -1.15, "neighbours_A": {"Cu": [2.37, 2.47, 2.58, 2.63, 2.64, 2.67, 2.69, 2.96], "Ta": [2.59, 2.92]}, "next_atom_beyond_those_A": 3.33, "Voronoi_volume_A3": 14.7, "from_the_nearest_Cu_site_A": 0.24, "Bader_charge_e": -0.69}, "emptiest_Cu_site_before_it_was_emptied": {"height_A": -3.3, "neighbours_A": {"Cu": [2.47, 2.48, 2.5, 2.51, 2.53, 2.53, 2.54, 2.55, 2.55, 2.58, 2.59, 2.59]}, "next_atom_beyond_those_A": 3.42, "Voronoi_volume_A3": 11.5}, "nearest_atom_to_that_site_now_A": 2.42, "Se_to_that_A": 2.42, "over_the_lowest_form_eV": {"r²SCAN": 1.06}}], "lowest_form_over_the_lowest_state_of_Se_here_eV": {"r²SCAN": 0.0, "PBEsol": 0.0, "RPBE": 0.0}, "main_hops": [{"hop": 1, "between_forms": ["one that isn't listed", "one that isn't listed"], "atoms_that_move_A": [["Cu", 2.84], ["Cu", 2.12]], "Cu_at_the_top": {"height_A": -1.76, "neighbours_A": {"Se": [2.36], "Cu": [2.37, 2.4, 2.46, 2.48, 2.49, 2.5]}, "next_atom_beyond_those_A": 2.84, "Voronoi_volume_A3": 13.8, "Bader_charge_e": 0.0}, "top_over_the_lowest_form_eV": {"r²SCAN": 1.59}}, {"hop": 2, "between_forms": ["D", "E"], "atoms_that_move_A": [["Cu", 2.53], ["Se", 1.06]], "Se_at_the_top": {"height_A": -0.76, "neighbours_A": {"Cu": [2.27, 2.37, 2.47, 2.78], "Ta": [2.54, 2.67, 2.76]}, "next_atom_beyond_those_A": 2.95, "Voronoi_volume_A3": 14.1, "Bader_charge_e": -0.86}, "top_over_its_two_ends_eV": {"r²SCAN": [1.17, 0.57]}, "top_over_the_lowest_form_eV": {"r²SCAN": 1.63}}], "lowest_route_along_[-101]": {"hops_in_a_repeat": 12, "repeat_A": {"[-101]": 7.58, "[1-21]": 4.38}, "highest_hop": 2, "migration_barrier_eV": {"r²SCAN": 1.63, "PBEsol": 1.61, "RPBE": 1.4}}, "lowest_route_along_[1-21]": {"hops_in_a_repeat": 12, "repeat_A": {"[-101]": 7.58, "[1-21]": 4.38}, "highest_hop": 2, "migration_barrier_eV": {"r²SCAN": 1.63, "PBEsol": 1.61, "RPBE": 1.4}}}, {"defect": "Se as an interstitial, or on a site beside an interstitial Cu atom", "not_calculated": "The learned potential put this defect's forms, and any routes that it found, over 1 eV above another's."}], "result": {"in the perfect crystal": {"carried_in_r²SCAN_by": "Se in place of Cu, with one Cu vacancy", "activation_energy_eV": {"r²SCAN": 1.58, "PBEsol": 1.74, "RPBE": 1.39}}, "along [-101]": {"carried_in_r²SCAN_by": "Se in place of Cu, with one Cu vacancy", "activation_energy_eV": {"r²SCAN": 1.63, "PBEsol": 1.61, "RPBE": 1.4}}, "along [1-21]": {"carried_in_r²SCAN_by": "Se in place of Cu, with one Cu vacancy", "activation_energy_eV": {"r²SCAN": 1.63, "PBEsol": 1.61, "RPBE": 1.4}}, "segregation_energy_eV_negative_if_bound": {"r²SCAN": -1.03, "PBEsol": -0.78, "RPBE": -0.9}, "easiest_top_over_the_lowest_state_in_the_perfect_crystal_eV": {"r²SCAN": 0.6, "PBEsol": 0.83, "RPBE": 0.5}, "easiest_direction_less_the_perfect_crystal_eV": {"r²SCAN": 0.05, "PBEsol": -0.13, "RPBE": 0.01}, "agreement": "In PBEsol the activation energy is lower along the interface. In r²SCAN and RPBE the difference is within 0.05 eV of zero. They span 0.18 eV, or 138% of the largest.", "with_the_segregation_energy_counted": {"about": "That difference plus the segregation energy is the change in the activation energy of the flux of Se, while it's dilute and in equilibrium with the perfect crystal. A strongly bound one soon fills its sites, and then gains less.", "easiest_direction_less_the_perfect_crystal_eV": {"r²SCAN": -0.98, "PBEsol": -0.91, "RPBE": -0.89}, "agreement": "The methods agree on the sign. In r²SCAN, PBEsol and RPBE that flux has a lower activation energy along the interface. They span 0.09 eV, or 9% of the largest."}, "log10_rates": {"about": "The common logarithm of (kT/h) exp(−E/kT), per second, with that activation energy as E. The prefactor is assumed, and entropies and correlation are left out, so it may be off by a few powers of ten.", "at_100_C": {"easiest direction": {"r²SCAN": -9.1, "PBEsol": -8.9, "RPBE": -6.0, "spread": 3.1}, "perfect crystal": {"r²SCAN": -8.4, "PBEsol": -10.6, "RPBE": -5.9, "spread": 4.7}}, "at_400_C": {"easiest direction": {"r²SCAN": 0.9, "PBEsol": 1.1, "RPBE": 2.7, "spread": 1.8}, "perfect crystal": {"r²SCAN": 1.3, "PBEsol": 0.1, "RPBE": 2.7, "spread": 2.6}}}}, "structures": {"of": "Se in place of Cu, with one Cu vacancy, at the interface, relaxed in r²SCAN", "cell_A": [[7.5846, 4.379, 0.0], [-2.5282, 8.7579, 0.0], [0.9129, 1.7468, 23.9855]], "interface_at_z_A": 11.99, "symbols": "Ta Ta Ta Ta Ta Ta Ta Ta Ta Ta Cu Cu Cu Cu Cu Cu Cu Cu Cu Cu Cu Cu Cu Cu Ta Ta Ta Ta Ta Ta Ta Ta Ta Ta Ta Ta Ta Ta Ta Ta Ta Ta Ta Ta Ta Ta Ta Ta Ta Ta Ta Ta Ta Ta Cu Cu Cu Cu Cu Cu Cu Cu Cu Cu Cu Cu Cu Cu Cu Cu Cu Cu Cu Cu Cu Cu Cu Cu Cu Cu Cu Cu Cu Cu Cu Cu Cu Cu Cu Cu Cu Cu Cu Cu Cu Cu Cu Cu Cu Cu Cu Cu Cu Cu Cu Cu Cu Cu Cu Cu Cu Cu Cu Cu Cu Cu Cu Cu Cu Cu Cu Cu Cu Cu Cu Cu Cu Cu Cu Cu Cu Cu Cu Cu Cu Cu Se", "lowest_form_A": [[3.62, 4.77, 20.0], [0.04, 10.9, 20.0], [2.33, 9.19, 20.1], [1.36, 6.51, 20.11], [0.34, 3.87, 20.05], [6.9, 5.65, 20.02], [3.34, 11.82, 20.03], [-0.98, 8.27, 20.04], [5.62, 10.02, 20.08], [4.63, 7.39, 20.05], [4.9, 8.84, 22.41], [6.29, 11.15, 22.4], [5.03, 13.2, 22.3], [6.22, 6.82, 22.32], [1.11, 6.77, 22.62], [0.08, 9.01, 22.3], [1.11, 2.26, 22.24], [7.39, 9.02, 22.46], [2.48, 8.84, 22.6], [1.38, 11.19, 22.22], [2.27, 4.45, 22.22], [3.82, 10.99, 22.42], [5.09, 4.63, 22.24], [3.55, 6.62, 22.31], [6.32, 7.93, 13.11], [5.47, 5.28, 13.04], [5.07, 12.18, 13.16], [3.99, 9.57, 13.18], [2.95, 6.96, 13.19], [1.93, 4.33, 13.06], [0.97, 1.69, 13.09], [1.85, 11.36, 13.11], [0.78, 8.74, 13.16], [-0.23, 6.13, 13.15], [0.36, 3.91, 15.43], [6.94, 5.67, 15.41], [-0.9, 8.29, 15.44], [5.66, 10.03, 15.46], [4.66, 7.4, 15.42], [3.65, 4.78, 15.38], [0.1, 10.92, 15.38], [3.4, 11.79, 15.43], [2.38, 9.16, 15.47], [1.37, 6.53, 15.48], [1.98, 4.34, 17.72], [0.97, 1.71, 17.71], [0.72, 8.71, 17.78], [-0.28, 6.08, 17.79], [6.27, 7.84, 17.75], [5.26, 5.22, 17.71], [1.72, 11.35, 17.72], [5.02, 12.22, 17.75], [4.0, 9.6, 17.79], [2.99, 6.97, 17.77], [5.28, 6.42, 0.51], [-1.06, 4.24, 0.59], [5.32, 10.84, 0.46], [6.56, 4.23, 0.4], [1.49, 4.2, 0.51], [0.22, 6.46, 0.59], [-1.0, 8.66, 0.38], [0.22, 2.04, 0.42], [2.78, 6.38, 0.56], [1.5, 8.65, 0.51], [2.78, 2.08, 0.34], [4.05, 8.6, 0.52], [2.78, 10.81, 0.42], [4.04, 4.24, 0.41], [6.55, 5.69, 2.52], [0.21, 3.49, 2.56], [-1.08, 5.7, 2.59], [5.28, 12.28, 2.5], [2.76, 3.51, 2.51], [1.47, 5.68, 2.59], [0.2, 7.9, 2.56], [1.49, 1.33, 2.48], [4.01, 5.68, 2.58], [2.72, 7.88, 2.57], [1.48, 10.1, 2.51], [5.24, 7.87, 2.59], [3.99, 10.09, 2.53], [5.28, 3.52, 2.5], [1.44, 7.14, 4.64], [2.7, 9.34, 4.61], [3.99, 2.78, 4.59], [2.72, 4.96, 4.62], [5.21, 9.34, 4.63], [3.98, 11.53, 4.6], [5.25, 4.96, 4.61], [3.96, 7.15, 4.65], [-1.1, 7.15, 4.62], [0.2, 0.58, 4.58], [6.49, 7.14, 4.61], [0.18, 9.34, 4.59], [1.46, 2.77, 4.58], [0.16, 4.95, 4.62], [2.67, 6.41, 6.73], [3.92, 8.61, 6.72], [2.68, 10.79, 6.67], [3.96, 4.24, 6.68], [6.45, 8.61, 6.66], [5.19, 10.78, 6.71], [6.48, 4.21, 6.66], [5.2, 6.42, 6.69], [0.14, 6.41, 6.68], [-1.11, 8.59, 6.68], [0.15, 2.03, 6.62], [1.41, 8.58, 6.68], [2.68, 2.02, 6.62], [1.4, 4.23, 6.64], [3.92, 5.7, 8.8], [5.2, 7.9, 8.74], [3.9, 10.05, 8.85], [2.65, 12.23, 8.74], [0.11, 3.5, 8.67], [-1.12, 5.7, 8.76], [5.15, 12.23, 8.79], [6.44, 5.65, 8.68], [1.37, 5.67, 8.76], [0.14, 7.85, 8.77], [1.35, 1.3, 8.7], [2.65, 7.86, 8.84], [1.38, 10.02, 8.69], [2.61, 3.5, 8.62], [6.47, 7.05, 10.7], [5.31, 9.46, 10.9], [3.72, 11.49, 10.96], [1.31, 2.77, 10.72], [0.15, 4.88, 10.83], [-1.17, 7.21, 10.85], [4.98, 13.65, 10.85], [1.34, 7.07, 10.95], [-0.08, 9.36, 10.79], [4.09, 7.42, 10.9], [2.46, 9.3, 10.99], [1.19, 11.4, 10.62], [3.67, 4.98, 11.25]], "top_of_the_easiest_route_A": [[3.62, 4.77, 20.0], [0.04, 10.9, 20.0], [2.33, 9.19, 20.1], [1.36, 6.51, 20.11], [0.34, 3.87, 20.05], [6.9, 5.65, 20.02], [3.34, 11.82, 20.03], [-0.98, 8.27, 20.04], [5.62, 10.02, 20.08], [4.63, 7.39, 20.05], [4.9, 8.84, 22.41], [6.29, 11.15, 22.4], [5.03, 13.2, 22.3], [6.22, 6.82, 22.32], [1.11, 6.77, 22.62], [0.08, 9.01, 22.3], [1.11, 2.26, 22.24], [7.39, 9.02, 22.46], [2.48, 8.84, 22.6], [1.38, 11.19, 22.22], [2.27, 4.45, 22.22], [3.82, 10.99, 22.42], [5.09, 4.63, 22.24], [3.55, 6.62, 22.31], [6.24, 7.76, 13.11], [5.3, 5.1, 13.03], [5.07, 12.11, 13.22], [4.03, 9.47, 13.2], [2.98, 6.84, 13.15], [2.02, 4.23, 13.05], [0.93, 1.63, 13.12], [1.82, 11.21, 13.16], [0.73, 8.51, 13.23], [-0.28, 5.96, 13.12], [0.35, 3.82, 15.4], [6.91, 5.59, 15.4], [-0.92, 8.19, 15.48], [5.66, 9.94, 15.48], [4.63, 7.31, 15.44], [3.64, 4.68, 15.37], [0.08, 10.82, 15.41], [3.39, 11.7, 15.46], [2.38, 9.06, 15.49], [1.36, 6.42, 15.45], [1.98, 4.31, 17.72], [0.96, 1.68, 17.72], [0.71, 8.67, 17.79], [-0.3, 6.04, 17.8], [6.27, 7.8, 17.75], [5.25, 5.18, 17.71], [1.71, 11.3, 17.73], [5.01, 12.18, 17.76], [3.99, 9.56, 17.8], [2.98, 6.93, 17.78], [5.31, 6.47, 0.5], [-1.04, 4.3, 0.59], [5.34, 10.9, 0.45], [6.58, 4.29, 0.4], [1.52, 4.27, 0.51], [0.24, 6.52, 0.59], [-0.98, 8.72, 0.38], [0.25, 2.1, 0.42], [2.8, 6.44, 0.56], [1.52, 8.7, 0.5], [2.8, 2.14, 0.34], [4.07, 8.66, 0.52], [2.79, 10.87, 0.42], [4.06, 4.3, 0.4], [6.6, 5.8, 2.52], [0.26, 3.6, 2.55], [-1.04, 5.82, 2.58], [5.32, 12.39, 2.5], [2.81, 3.61, 2.5], [1.51, 5.8, 2.58], [0.23, 8.02, 2.57], [1.54, 1.44, 2.48], [4.06, 5.79, 2.55], [2.76, 7.99, 2.57], [1.51, 10.19, 2.52], [5.29, 7.98, 2.59], [4.03, 10.19, 2.52], [5.32, 3.62, 2.49], [1.48, 7.3, 4.63], [2.75, 9.48, 4.62], [4.05, 2.92, 4.57], [2.78, 5.12, 4.57], [5.25, 9.5, 4.61], [4.03, 11.68, 4.58], [5.33, 5.11, 4.57], [4.03, 7.3, 4.62], [-1.05, 7.31, 4.65], [0.27, 0.74, 4.58], [6.57, 7.31, 4.59], [0.24, 9.5, 4.63], [1.54, 2.93, 4.57], [0.22, 5.13, 4.6], [2.74, 6.62, 6.64], [4.0, 8.78, 6.71], [2.76, 10.96, 6.67], [4.05, 4.43, 6.59], [6.5, 8.84, 6.61], [5.25, 10.98, 6.74], [6.58, 4.41, 6.63], [5.33, 6.61, 6.63], [0.2, 6.62, 6.71], [-1.04, 8.82, 6.76], [0.28, 2.25, 6.61], [1.46, 8.79, 6.73], [2.76, 2.24, 6.68], [1.5, 4.46, 6.58], [4.02, 5.98, 8.6], [5.3, 8.12, 8.73], [3.98, 10.22, 8.87], [2.78, 12.45, 8.64], [0.18, 3.82, 8.53], [-1.04, 5.94, 8.82], [5.26, 12.42, 8.81], [6.72, 5.88, 8.62], [1.47, 5.93, 8.74], [0.2, 8.1, 8.81], [1.3, 2.4, 9.95], [2.72, 8.07, 8.83], [1.46, 10.31, 8.74], [2.75, 3.83, 8.6], [5.23, 5.26, 10.48], [6.63, 7.24, 10.64], [5.48, 9.58, 10.98], [3.79, 11.56, 10.99], [0.44, 4.8, 10.81], [-1.08, 7.41, 10.93], [4.96, 13.71, 10.94], [2.86, 5.34, 10.76], [1.36, 7.15, 10.94], [4.19, 7.48, 10.91], [2.62, 9.36, 10.97], [1.41, 12.01, 10.68], [0.26, 10.02, 11.23]]}, "notes_on_the_results": {"doubts": ["For Se in place of Cu, with one Cu vacancy, at the interface: in this narrow cell it can travel through its periodic image, by a closed row of displaced atoms or by leaving a part of itself behind, which is no lone defect's route. Such forms, and the hops whose proposed paths do so, were set aside. "]}, "run_times": ["search for forms and paths on the learned potential PET-MAD, 37 runs (107 to 138 atoms): 2 to 1,559 s each on 8 vCPUs (AMD EPYC, AMD EPYC 9755, Intel Xeon).", "search for forms and paths on the learned potential PET-MAD, 5 runs (137 to 139 atoms): 41 to 5,356 s each on 16 vCPUs (AMD EPYC, AMD EPYC 9755).", "force constants on the learned potential PET-MAD, from which DFT's optimiser starts, 23 runs (137 to 138 atoms): 38 to 450 s each on 8 vCPUs (AMD EPYC, AMD EPYC 9755, Intel Xeon).", "r²SCAN relaxations of forms, paths and saddles in the DFT code, 37 runs (137 to 138 atoms): 11 to 491 s each on one H100.", "r²SCAN single point, with a search for lower electronic states, in the DFT code, 14 runs (107 to 138 atoms): 37 to 67 s each on one H100.", "PBEsol stresses of the perfect crystal, for its lattice, in the DFT code (1 atoms): 4 s on 16 vCPUs (AMD EPYC).", "PBEsol single point, with a search for lower electronic states, in the DFT code, 6 runs (137 to 138 atoms): 27 to 34 s each on one H100.", "RPBE stresses of the perfect crystal, for its lattice, in the DFT code (1 atoms): 5 s on 16 vCPUs (AMD EPYC).", "RPBE single point, with a search for lower electronic states, in the DFT code, 6 runs (137 to 138 atoms): 29 to 60 s each on one H100.", "r²SCAN single point, with a search for lower electronic states, in the DFT code (138 atoms): 64 s on one H200.", "PBEsol single point, with a search for lower electronic states, in the DFT code (138 atoms): 25 s on one H200.", "RPBE single point, with a search for lower electronic states, in the DFT code (138 atoms): 27 s on one H200.", "r²SCAN relaxations of forms, paths and saddles in the DFT code, 4 runs (107 to 108 atoms): 208 to 390 s each on 8 vCPUs (AMD EPYC 9755).", "PBEsol single point, with a search for lower electronic states, in the DFT code, 4 runs (107 to 108 atoms): 311 to 662 s each on 8 vCPUs (AMD EPYC, AMD EPYC 9755).", "RPBE single point, with a search for lower electronic states, in the DFT code, 4 runs (107 to 108 atoms): 339 to 1,327 s each on 8 vCPUs (AMD EPYC, AMD EPYC 9755).", "r²SCAN single point, with a search for lower electronic states, in the DFT code (108 atoms): 371 s on 16 vCPUs (AMD EPYC)."]}